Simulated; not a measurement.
{"material": "amorphous As₃₁Ge₂₄Se₃₇Te₈", "nominal_atomic_percent": {"As": 31.0, "Ge": 24.0, "Se": 37.0, "Te": 8.0}, "how_its_cells_were_made": "A learned potential (a NEP) cooled 6 melts of about 100 atoms (starting temperature 1200 K) at 0.7 K/ps, under 0.3 GPa, and another, PET-MAD, annealed them. VASP, in r²SCAN+rVV10 without spin, then relaxed each glass's atoms and volume at 0 K. The melts were cooled under a load, which was chosen to bring six trial glasses near their measured densities. So fast a quench leaves more disorder than a real glass has, and the composition may really crystallise or unmix.", "cell": "Number 4 of 6. One cell's values scatter about the glass's.", "atoms_in_the_cell": {"As": 32, "Ge": 25, "Se": 38, "Te": 8}, "structure": {"method": "A learned potential's quench, last relaxed in r²SCAN+rVV10 by our DFT code.", "cubic_cell_side_angstrom": 14.219, "positions_angstrom": {"As": [[0.67, 10.74, 8.93], [8.51, 7.28, 10.17], [10.04, 9.0, 7.26], [5.15, 1.41, 0.14], [2.21, 10.66, 3.77], [14.18, 4.73, 3.31], [12.42, 9.7, 3.32], [3.93, 3.88, 3.0], [10.53, 10.32, 0.25], [9.28, 5.59, 1.35], [13.49, 0.85, 8.25], [3.95, 3.56, 0.47], [7.21, 4.39, 0.59], [6.71, 8.98, 10.71], [12.63, 12.75, 13.16], [1.34, 0.82, 13.15], [0.18, 13.73, 6.29], [11.49, 10.78, 12.2], [8.15, 10.77, 9.89], [10.22, 4.1, 3.14], [8.19, 11.17, 14.02], [6.35, 12.91, 2.53], [4.78, 0.59, 3.09], [1.61, 2.63, 0.6], [13.4, 7.82, 7.9], [10.05, 9.13, 9.73], [2.39, 3.98, 10.1], [4.01, 6.38, 2.85], [4.94, 1.38, 11.9], [11.29, 12.6, 1.03], [1.4, 1.33, 5.11], [11.9, 5.91, 3.11]], "Ge": [[10.11, 5.48, 6.56], [7.09, 2.77, 9.19], [0.68, 4.59, 13.67], [11.7, 0.1, 11.54], [3.23, 11.27, 11.4], [1.68, 0.73, 8.85], [10.72, 11.53, 5.25], [6.19, 13.45, 11.02], [13.84, 4.16, 7.29], [6.14, 6.5, 1.48], [3.96, 8.63, 5.64], [8.73, 14.15, 4.34], [11.06, 3.76, 12.22], [2.58, 1.68, 11.14], [7.53, 8.97, 13.04], [6.28, 2.45, 5.59], [3.26, 14.06, 0.14], [0.33, 7.67, 1.64], [2.6, 9.07, 9.03], [6.05, 3.52, 11.31], [11.51, 3.01, 1.38], [9.22, 11.73, 11.87], [9.28, 0.32, 8.82], [0.51, 10.81, 0.14], [13.63, 2.55, 4.22]], "Se": [[13.49, 9.06, 9.95], [11.04, 13.81, 4.77], [5.94, 3.93, 7.43], [7.68, 4.84, 12.5], [8.55, 1.79, 5.81], [9.24, 14.17, 11.46], [10.15, 2.12, 13.93], [1.62, 8.89, 5.36], [9.26, 11.31, 7.07], [2.01, 6.36, 0.27], [6.29, 3.64, 3.53], [12.86, 10.53, 5.55], [12.88, 1.31, 2.27], [6.63, 0.43, 8.79], [7.29, 12.28, 4.67], [5.0, 6.58, 5.05], [4.76, 0.62, 5.49], [12.13, 2.94, 6.02], [4.58, 10.31, 4.04], [0.69, 5.47, 5.4], [12.57, 4.87, 0.07], [13.29, 11.78, 2.21], [12.79, 2.17, 11.26], [5.54, 8.12, 14.07], [13.5, 8.77, 13.89], [4.48, 12.32, 9.69], [2.67, 13.75, 2.47], [0.98, 11.98, 10.98], [10.06, 10.27, 3.34], [2.14, 9.48, 1.65], [8.06, 7.15, 2.75], [3.17, 8.9, 11.34], [11.46, 7.02, 5.13], [8.12, 0.31, 2.08], [4.67, 9.24, 7.81], [9.45, 2.83, 9.3], [2.23, 13.07, 7.46], [1.92, 2.61, 7.11]], "Te": [[11.64, 6.1, 8.84], [4.26, 5.35, 11.25], [9.67, 7.53, 12.78], [12.25, 13.02, 9.27], [0.3, 5.09, 11.14], [4.29, 11.76, 13.71], [1.68, 6.79, 8.19], [8.05, 7.35, 7.1]]}}, "density": {"method": "The volume that VASP's r²SCAN+rVV10 gave after the learned potential's quench.", "known_error": "It was about 4% under the measured density in 32 chalcogenide glasses and films.", "g_per_cm3": 4.76}, "thermal_conductivity": {"method": "Calculated by the harmonic theory of Allen and Feldman, in r²SCAN+rVV10 without spin, by our plane-wave PAW DFT code. That relaxed the cell's atoms again at its volume, to 0.003 eV/Å, and found its force constants by perturbation theory, at 300 eV and Γ. They were interpolated to 4×4×4 wavevectors, with the long-ranged forces of the Born charges. A mode's diffusivity sums its couplings to the others by the heat flux, and we gave that sum's delta function a Gaussian's standard deviation of 0.4 meV, which is four spacings of the lower half of the modes. The modes have Bose–Einstein statistics, and the structure is frozen at every temperature. Anharmonicity, the long free paths of sound waves, any electrons' heat and a film's interfaces are left out.", "known_error": "It usually reads low, and it failed its check on changes. For about 35 chalcogenide glasses and films at room temperature, it gave a median of about 0.75 of the measured value, and 0.6 to 1.15 for eight in ten. Most bulk selenides read about 0.7, as did Ge₂Sb₂Te₅, the best-measured film, while one laboratory's films and two Te-rich glasses mostly read high. It followed the changes among bulk Ge–Ga–Se glasses, but among like tellurides it did worse than assuming none. Other temperatures are unchecked, and many such glasses soften or crystallise below 600 K.", "at_300_k_w_per_m_k": 0.152, "along_x_y_and_z_at_300_k_w_per_m_k": [0.134, 0.137, 0.186], "by_temperature_w_per_m_k": {"100 K": 0.137, "150 K": 0.146, "200 K": 0.149, "250 K": 0.151, "300 K": 0.152, "400 K": 0.153, "500 K": 0.154, "600 K": 0.154}}, "dielectric_response": {"method": "Perturbation theory in r²SCAN+rVV10 by our DFT code, on one shifted k-point, with the ions' part from the harmonic modes at Γ. One soft mode can dominate that part in a cell.", "known_error": "These weren't checked against measurements, and defect levels in a quenched cell's gap can inflate them. In 99 chalcogenide cells the electronic constant was a median 6% above that of a method in VASP, and the static one 9%. In this cell, the program warned that the k-points may be too few for this response.", "electronic_dielectric_constant": 10.3, "static_dielectric_constant": 14.7, "mean_born_charges_e": {"As": 0.47, "Ge": 2.11, "Se": -1.5, "Te": -1.35}}, "run_times": ["r²SCAN+rVV10 relaxation, perturbation theory with a field and Allen–Feldman sums in our DFT code (103 atoms): 1,068 s on 16 vCPUs (AMD EPYC)."]}